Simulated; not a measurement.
{"formula": "Sm7VO4Se8", "space_group": "Pbam", "property": "refractive index and optical absorption", "method": {"name": "r²SCAN by independent particles, moved to HSE06's gap, without excitons, local fields, phonons or spin–orbit coupling", "program": "our DFT code", "known_error": "We have no test on magnets or with 4f electrons held in the core, and in our tests on 54 other crystals with direct gaps over 1.2 eV, it missed the refractive index measured below the gap by 3% on average."}, "notes": ["HSE06 can hold up moments and open a false gap in a compound that is really a metal, as many with one d electron or a mixed valence are.", "The onsets share the error of HSE06's gap. In our tests on seven magnetic oxides of Ti or V, HSE06's gap was 0.9 to 2.2 eV wider than the measured one.", "Coordinates of k are in the reciprocal axes of the conventional cell.", "The remaining notes are on the crystal's structure and ground state.", "Sm is calculated as trivalent, with its 4f electrons held in the core, so their moment and levels are left out. Its PAW file is pslibrary's, regenerated with an added f projector that was set by agreement with VASP.", "Sm's empty 4f level may really lie below the conduction band, and narrow the gap.", "r²SCAN can choose the wrong magnetic order, or give one to a crystal that really has none."], "caution": "Some of these results are doubtful; see the notes after them.", "structure": {"cell": {"a": 14.25, "b": 15.582, "c": 3.973}, "sites": [["Sm", "2a", 0, 0, 0], ["Sm", "4g", 0.2099, 0.3816, 0], ["Sm", "4h", 0.0075, 0.3117, 0.5], ["Sm", "4h", 0.219, 0.1647, 0.5], ["V", "2c", 0, 0.5, 0], ["O", "4g", 0.0454, 0.3823, 0], ["O", "4h", 0.1725, 0.3122, 0.5], ["Se", "4g", 0.0689, 0.1725, 0], ["Se", "4g", 0.1565, 0.7354, 0], ["Se", "4h", 0.1189, 0.5321, 0.5], ["Se", "4h", 0.1454, 0.9717, 0.5]], "relaxed_in": "r²SCAN", "starting_structure": "a measured one from the Crystallography Open Database"}, "values": {"refractive_index_at_long_wavelengths": 2.39, "electronic_permittivity": 5.73, "refractive_index_at_589_nm": 2.5, "refractive_index_at_589_nm_by_polarisation": {"along a": 2.57, "along b": 2.38, "along c": 2.53}, "birefringence_at_long_wavelengths": 0.158, "birefringence_at_589_nm": 0.195, "abbe_number": null, "onset_of_direct_absorption_at_1_per_μm_eV": 3.27, "onset_above_band_gap_eV": 0.97, "onset_of_direct_absorption_at_10_per_μm_eV": 4.02, "direct_absorption_at_589_nm_per_μm": 0, "efficiency_of_an_ideal_solar_cell_0.5_μm_thick_by_direct_absorption_percent": 2.8}, "ground_state": {"method": "r²SCAN", "program": "our DFT code", "energy_above_hull_meV_per_atom": 0, "magnetic_order_without_4f_moments": "ferromagnetic", "kind_of_order_is_decided_in_this_method": false}, "notes_on_the_results": {"notes": ["Every transition is moved up by 1.64 eV, which makes the least direct gap 2.31 eV, as in HSE06. That is also its band gap, to within 0.02 eV.", "The transition across r²SCAN's least direct gap, at the zone-boundary point k = (0, 0, 0.5), is forbidden or nearly so: its Kane energy 2|p|²/m is under 0.01 eV. The first transition at that point whose mean Kane energy is 1 eV or more lies 2.50 eV higher.", "Direct absorption that is under 1 per μm, but can still matter in a thick piece, begins at the least direct gap of 2.31 eV.", "Some polarisation reaches 1 per μm at 3.24 eV, and at 3.49 eV all of them do, a spread of 0.25 eV. By axis, it is first reached at 3.29 eV along a, 3.24 eV along b and 3.49 eV along c. In between, the strongest absorption falls back to 1.5 per μm, at 3.48 eV.", "Up to 9 eV, the mean ε₂, smoothed by 0.1 eV, has a peak of 9.8 at 7.3 eV.", "The mean index rises by 0.0817 from 656 to 486 nm, for an Abbe number of 18.3, which doesn't count, since the crystal absorbs at or near those wavelengths.", "Sunlight (AM1.5G) offers 8.9 mA/cm² above the band gap of 2.30 eV, of which a film 500 nm thick on a mirror, with no reflection at its front, absorbs 1.5. With only the radiative loss of a perfect absorber with that gap, a film's efficiency would be 2.8%. That is as uncertain as the absorption near the edge.", "The shift exceeds the gap that it corrects, so the strength of the absorption near the edge is uncertain. Where that absorption is strong, the index is uncertain too, even at long wavelengths. In a magnet one shift for all transitions is crude, and those within an ion's own shell, which colour many such crystals, are missing. The 4f electrons of Sm are held in the core, so every transition from or to them is missing, and the real crystal can absorb light below these onsets.", "The remaining notes are on the crystal's structure and ground state.", "The magnetic order is undecided, since the lowest states are too close to rank with confidence.", "Without a U, the gap in r²SCAN of a compound with moments on an open d shell can be several times too narrow."]}, "run_times": {"this_property": ["Our DFT code, HSE06 single point with band energies (40 atoms, 6 k-points, bands at 7 k-points, spin-polarised): 23 min on 32 vCPUs (AMD EPYC).", "Our DFT code, r²SCAN single point with independent-particle optics (40 atoms, 48 k-points, 489 bands, k·p interpolation between the k-points, spin-polarised): 7.1 min on 16 vCPUs (AMD EPYC).", "Our DFT code, r²SCAN single point with independent-particle optics (40 atoms, 48 k-points, 1 k-point for the optics, 137 empty bands, spin-polarised): 3.1 min on 16 vCPUs (AMD EPYC).", "Together these used 15 vCPU-hours."]}}